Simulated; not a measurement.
{"formula": "LaMoO4", "space_group": "C2/c", "property": "phonon spectrum", "method": {"name": "harmonic phonons by finite displacements in r²SCAN+U", "program": "The DFT code for the forces and phonopy 4.13 for the interpolation, with our own scripts for the force constants and sums", "known_error": "In our tests of r²SCAN on magnetic insulators, mostly with a U, the highest optical frequency at Γ, without any longitudinal shift, was typically 1% from the measured one and at worst 35% (17 crystals), and the entropy, which lacks the spins' part, up to 22% too low (4)."}, "notes": ["The force constants are from frozen waves at 12 distinct wavevectors, on a superlattice that is at least 11 Å across.", "Its magnetic state has less symmetry than its space group, as has any distortion that comes with it, which can split modes, and where it makes two kinds of one named point, the softer is listed.", "The LO–TO splitting is from Born charges and ε∞ found by perturbation theory with PBEsol+U, on the crystal as relaxed in PBEsol+U, with a U of 4.38 eV on Mo, so the longitudinal modes and the highest frequency are less sure than the rest.", "The optical frequencies at Γ are without the shift of the longitudinal modes.", "The sums over the modes are given whether or not the crystal survives to each temperature, and leave out anharmonicity, thermal expansion and the spins' part.", "An instability between the calculated wavevectors could be missed, as could a weak one to a uniform strain.", "The Debye temperature is that of a Debye spectrum with the same mean frequency, and can lie far from the usual one, which rests on the sound waves.", "The dispersion's lines are in the reciprocal axes of the conventional cell, and run from Γ up to the wave that doubles the primitive cell. A point with * is interpolated, which is least sure for the lowest branches, and can make a real mode imaginary. At ζ = 0 the longitudinal modes have their shift for that direction. The moments make some equivalent directions unlike. Each line is only one of those, and its indices don't say which.", "Wavevectors q are in the reciprocal axes of the conventional cell. After ≡ comes the shortest equivalent one.", "The remaining notes are on the crystal's structure and ground state.", "The gap in r²SCAN+U may be too narrow, but a U on Mo or W can also open a gap in a crystal that is really a metal.", "r²SCAN+U can choose the wrong magnetic order, or give one to a crystal that really has none.", "A U can give moments to a compound with one d electron that really has none, as it does the metal SrVO₃, and VO₂, whose ions really pair."], "caution": "The crystal's structure or ground state is in some doubt; see the notes after the results.", "structure": {"cell": {"a": 7.211, "b": 11.551, "c": 5.152, "beta": 129.69}, "sites": [["La", "4e", 0, 0.1333, 0.25], ["Mo", "4e", 0, 0.5966, 0.25], ["O", "8f", 0.1381, 0.2986, 0.6446], ["O", "8f", 0.2298, 0.4655, 0.187]], "relaxed_in": "r²SCAN+U (U = 2.7 eV on Mo)", "starting_structure": "a calculated one from the Alexandria database"}, "values": {"has_imaginary_modes": false, "highest_frequency_cm-1": 807, "optical_frequencies_at_gamma_cm-1": [108, 113, 130, 140, 151, 155, 176, 180, 184, 195, 201, 205, 214, 253, 273, 279, 304, 333, 333, 354, 363, 393, 411, 419, 463, 559, 581, 586, 617, 629, 674, 768, 786], "highest_longitudinal_frequency_at_gamma_cm-1": 805, "frequencies_at_zone_boundary_cm-1": {"q = (1, 0, 0) ≡ (0, 1, 0)": [65, 76, 85, 96, 114, 127, 135, 138, 162, 162, 163, 172, 180, 220, 224, 234, 240, 278, 286, 308, 348, 358, 367, 372, 388, 389, 432, 469, 561, 583, 641, 667, 672, 678, 785, 794], "q = (0, 0, 1/2)": [75, 76, 101, 101, 113, 114, 140, 140, 176, 177, 194, 195, 210, 211, 233, 233, 279, 279, 299, 299, 343, 343, 350, 351, 406, 406, 425, 425, 569, 570, 617, 617, 711, 711, 778, 778], "q = (1, 0, 1/2)": [75, 76, 90, 90, 126, 126, 134, 134, 181, 182, 188, 191, 207, 207, 220, 220, 289, 290, 302, 303, 333, 333, 374, 374, 402, 402, 418, 418, 572, 572, 624, 625, 704, 705, 779, 779], "q = (1/2, 1/2, 0)": [77, 92, 96, 101, 108, 131, 147, 151, 152, 168, 182, 195, 200, 206, 213, 224, 261, 264, 290, 307, 338, 341, 369, 375, 389, 394, 433, 436, 568, 583, 625, 631, 681, 730, 779, 784], "q = (1/2, 1/2, 1/2)": [80, 95, 100, 108, 124, 127, 134, 145, 160, 172, 180, 192, 201, 215, 225, 244, 260, 285, 290, 311, 336, 345, 359, 389, 400, 401, 415, 427, 566, 575, 594, 605, 666, 768, 773, 805]}, "dispersion_cm-1": {"(ζ, 0, 0)": {"ζ = 0": [0, 0, 0, 108, 113, 130, 146, 155, 176, 177, 180, 192, 195, 202, 214, 226, 253, 273, 279, 333, 333, 352, 363, 368, 393, 411, 419, 463, 581, 586, 616, 617, 674, 729, 768, 786], "ζ = 1/2*": [77, 80, 99, 109, 112, 134, 144, 149, 151, 169, 182, 194, 202, 210, 215, 224, 235, 282, 287, 314, 323, 366, 369, 370, 378, 399, 425, 440, 570, 582, 629, 632, 686, 722, 777, 786], "ζ = 1": [65, 76, 85, 96, 114, 127, 135, 138, 162, 162, 163, 172, 180, 220, 224, 234, 240, 278, 286, 308, 348, 358, 367, 372, 388, 389, 432, 469, 561, 583, 641, 667, 672, 678, 785, 794]}, "(0, ζ, 0)": {"ζ = 0": [0, 0, 0, 108, 113, 130, 140, 151, 164, 176, 180, 184, 195, 205, 214, 253, 273, 279, 285, 304, 333, 333, 354, 363, 393, 411, 445, 483, 559, 581, 617, 629, 674, 704, 786, 792], "ζ = 1/2*": [39, 46, 76, 97, 112, 121, 135, 151, 165, 168, 171, 176, 186, 216, 221, 240, 258, 276, 293, 300, 342, 343, 361, 367, 391, 403, 438, 475, 560, 579, 636, 641, 668, 699, 785, 794], "ζ = 1": [65, 76, 85, 96, 114, 127, 135, 138, 162, 162, 163, 172, 180, 220, 224, 234, 240, 278, 286, 308, 348, 358, 367, 372, 388, 389, 432, 469, 561, 583, 641, 667, 672, 678, 785, 794]}, "(0, 0, ζ)": {"ζ = 0": [0, 0, 0, 108, 113, 130, 140, 155, 176, 180, 183, 191, 195, 202, 214, 218, 253, 273, 279, 314, 333, 333, 363, 374, 393, 411, 419, 463, 581, 586, 606, 617, 674, 768, 774, 786], "ζ = 1/4*": [49, 65, 97, 110, 113, 133, 144, 157, 160, 173, 174, 193, 211, 214, 226, 235, 236, 282, 285, 320, 327, 329, 360, 379, 389, 409, 416, 441, 577, 596, 609, 614, 668, 762, 772, 782], "ζ = 1/2": [75, 76, 101, 101, 113, 114, 140, 140, 176, 177, 194, 195, 210, 211, 233, 233, 279, 279, 299, 299, 343, 343, 350, 351, 406, 406, 425, 425, 569, 570, 617, 617, 711, 711, 778, 778]}}, "density_of_states": {"bin_width_cm-1": 50, "percent_of_modes": [1, 7, 13, 14, 10, 8, 7, 10, 7, 1, 0, 7, 4, 3, 2, 6, 0]}, "mean_frequency_cm-1": 334, "mean_frequency_by_element_cm-1": {"La": 135, "Mo": 247, "O": 406}, "debye_temperature_of_the_mean_frequency_K": 641, "widest_gap_cm-1": 76, "branch_groups": [{"branches": 28, "range_cm-1": [0, 483], "kinetic_energy_percent": {"O": 60, "La": 21, "Mo": 18}}, {"branches": 8, "range_cm-1": [559, 807], "kinetic_energy_percent": {"O": 89, "Mo": 11}}], "zero_point_energy_meV_per_atom": 62.1, "vibrational_free_energy_meV_per_atom": {"50 K": 62, "100 K": 60, "200 K": 50, "298 K": 31, "600 K": -62, "1000 K": -241}, "vibrational_entropy_J_per_K_mol_atoms": {"50 K": 1.5, "100 K": 5.6, "200 K": 14.3, "298 K": 21.5, "600 K": 36.7, "1000 K": 48.9}, "isochoric_heat_capacity_J_per_K_mol_atoms": {"50 K": 3.4, "100 K": 9.0, "200 K": 16.1, "298 K": 19.6, "600 K": 23.3, "1000 K": 24.3}, "isochoric_specific_heat_at_298_K_J_per_g_K": 0.394, "mean_on_site_force_constant_N_per_m": {"La": 186, "Mo": 536, "O": 192}, "rms_displacement_along_one_axis_at_298_K_Å": {"La": 0.072, "Mo": 0.066, "O": 0.089}, "rms_displacement_along_one_axis_at_0_K_Å": {"La": 0.033, "Mo": 0.033, "O": 0.059}, "rms_displacement_by_axis_at_298_K_Å": {"La": {"a": 0.074, "b": 0.07, "c": 0.077}, "Mo": {"a": 0.07, "b": 0.069, "c": 0.061}, "O": {"a": 0.091, "b": 0.089, "c": 0.089}}}, "ground_state": {"method": "r²SCAN+U", "program": "dft", "energy_above_hull_meV_per_atom": 10, "magnetic_order": "antiferromagnetic"}, "notes_on_the_results": {"notes": ["The zone's boundary is listed only where a wave doubles the cell. The softest mode there has 57% of its kinetic energy on La, 33% on Mo and 10% on O, and moves the atoms mostly along a.", "The forces are those of its calculated antiferromagnetic order at 0 K.", "The remaining notes are on the crystal's structure and ground state.", "Learned potentials relaxed some other structures of this formula and put them higher, and DFT didn't calculate them, so one may still be lower.", "A U works against bonds between atoms of Mo or W, and favours moments in their place: in our tests with r²SCAN, it removed the pairs of MoO₂'s measured structure, and took the real La₂Mo₂O₇ from 9 to 67 meV per atom above the hull. Here such atoms have moments and lie near enough to bond, so those moments, the structure and any gap may be false, and the crystal may seem more stable than it is."]}, "run_times": {"this_property": ["r²SCAN+U single point, 235 runs (spin-polarised): from 21 s (24 atoms, 96 k-points) to 6.5 min (48 atoms, 48 k-points) on 16 vCPUs, summing to 7.5 h.", "PBEsol+U single point, 4 runs (24 atoms, spin-polarised): from 8 s to 13 s (both of those: 18 k-points, light settings) on 4 vCPUs (AMD EPYC), summing to 47 s.", "PBEsol+U single point (24 atoms, 140 k-points, spin-polarised): 25 s on 16 vCPUs (AMD EPYC).", "PBEsol+U search for the lowest filling of the orbitals, 2 runs (24 atoms, spin-polarised, light settings): 5 s (12 k-points) and 44 s (8 k-points) on 4 vCPUs (AMD EPYC).", "PBEsol+U relaxation (24 atoms, 30 k-points, spin-polarised, 7 steps): 11 s on 16 vCPUs (AMD EPYC).", "PBEsol+U single point with band energies, 3 runs (24 atoms, 140 k-points, spin-polarised): from 13 s (bands at 15 k-points) to 27 s (bands at 116 k-points) on 16 vCPUs (AMD EPYC), summing to 56 s.", "PBEsol+U DFPT permittivity and Born charges with their ground state (24 atoms, 80 k-points, 320-point k-mesh for the field's response in a reduced basis, spin-polarised): 12 min on 32 vCPUs (AMD EPYC).", "phonopy, phonon spectrum and thermal properties from given force constants (12 atoms): 18 s on 4 vCPUs (Intel Xeon).", "phonopy, phonon density of states from given force constants (12 atoms): 8 s on 4 vCPUs (Intel Xeon).", "phonopy, phonon dispersion from given force constants (12 atoms): 2 s on 4 vCPUs (Intel Xeon).", "Together these used 127 vCPU-hours."]}}